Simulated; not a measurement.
{"formula": "TlAgPb2Cl6", "space_group": "R3", "property": "relaxed structure and formation energy", "method": {"name": "r²SCAN+rVV10", "program": "dft"}, "notes": ["A learned potential took the relaxation's first steps, and DFT finished it. No distortion of lower symmetry was looked for, except any that an order of spins or orbitals brings, so the crystal may be unstable against one.", "The values with spin–orbit coupling rest on a further run, with no atom moved. All the others leave it out. In our tests on four compounds of Pb, formation energies lay 0.12 eV per atom below measured enthalpies on average without the coupling, and 0.03 below with it.", "The hull is built from a list of measured and predicted phases of these elements, in the same method. Most of those were relaxed by a learned potential and then loosely by DFT, which in a few left the potential's cell as it was.", "In our tests the cohesive energies of 22 transition metals missed by 0.4 eV per atom on average, and a compound carries its elements' errors in proportion.", "Without spin–orbit coupling, which lowers free atoms of Tl, Pb, Bi and Po, the cohesive energy is too high.", "A label such as Pb1 counts that element's sites, in the structure's order.", "The formation energy is relative to hcp Tl, fcc Ag, fcc Pb and Cl₂ molecules.", "Our list of phases has no other structure of this formula, so none was compared.", "r²SCAN+rVV10 puts Cu's and Ag's filled d levels too high, so such a compound's gap is typically 1 to 2 eV too narrow, and can close.", "With spin–orbit coupling a gap in r²SCAN+rVV10 is usually too narrow, so it needn't be nearer the real one than the gap without."], "values": {"formation_energy_eV_per_atom": -1.186, "energy_above_hull_meV_per_atom": 81, "cohesive_energy_eV_per_atom": 3.15, "band_gap_eV": 3.53, "gap_is_direct": false, "least_direct_gap_eV": 3.57, "density_g_per_cm3": 5.2, "volume_Å3_per_atom": 29.98, "magnetic_order": "none", "formation_energy_with_spin_orbit_eV_per_atom": -1.105, "band_gap_with_spin_orbit_eV": 2.64, "least_direct_gap_with_spin_orbit_eV": 2.66, "dimensions_of_bonding": 3, "is_polar": true, "nearest_neighbours_Å": {"Ag–Cl": 2.7, "Pb–Cl": 2.84, "Tl–Cl": 3.08}, "neighbours": {"Tl": "6 Cl (3 at 3.08 and 3 at 3.26 Å) [TlCl₆ octahedron, angles 75 to 114°]", "Ag": "6 Cl (3 at 2.70 and 3 at 2.89 Å) [AgCl₆ octahedron, angles 77 to 104°]", "Pb1": "6 Cl (3 at 2.84 and 3 at 2.94 Å) [PbCl₆ octahedron, angles 78 to 106°]", "Pb2": "6 Cl (3 at 2.86 and 3 at 2.89 Å) [PbCl₆ octahedron, angles 78 to 98°]", "Cl1": "1 Ag at 2.70 Å, 2 Pb at 2.89 and 2.94 Å and 1 Tl at 3.26 Å", "Cl2": "2 Pb at 2.84 and 2.86 Å, 1 Ag at 2.89 Å and 1 Tl at 3.08 Å"}, "shortest_distances_of_other_pairs_Å": {"Ag–Pb": 3.96}, "lowest_mixture_of_other_formulas": [{"formula": "TlPb2Cl5", "space_group": "P2_1/c", "share_of_atoms": 0.8, "formation_energy_eV_per_atom": -1.416, "structure_is_from": "the Materials Project"}, {"formula": "AgCl", "space_group": "Fm-3m", "share_of_atoms": 0.2, "formation_energy_eV_per_atom": -0.673, "structure_is_from": "the Materials Project"}], "energy_above_that_mixture_meV_per_atom": 81}, "structure": {"cell": {"a": 7.45, "c": 18.708}, "sites": [["Tl", "3a", 0, 0, 0], ["Ag", "3a", 0, 0, 0.4829], ["Pb", "3a", 0, 0, 0.2714], ["Pb", "3a", 0, 0, 0.7833], ["Cl", "9b", 0.0361, 0.3459, 0.5433], ["Cl", "9b", 0.0353, 0.6191, 0.0418]], "relaxed_in": "r²SCAN+rVV10", "before_relaxation": {"source": "a calculated one from the Alexandria database", "space_group": "R3", "cell": {"a": 7.461, "c": 19.833}, "sites": [["Tl", "3a", 0, 0, 0], ["Ag", "3a", 0, 0, 0.4911], ["Pb", "3a", 0, 0, 0.2866], ["Pb", "3a", 0, 0, 0.794], ["Cl", "9b", 0.0188, 0.344, 0.5488], ["Cl", "9b", 0.0308, 0.6237, 0.0539]]}}, "notes_on_the_results": {"notes": ["Through its 6 Cl, Tl shares a face with 1 Pb, edges with 3 Pb, and corners with 6 Ag and 3 Pb. Through its 6 Cl, Ag shares a face with 1 Pb, edges with 3 Pb, and corners with 6 Tl and 3 Pb. Through its 6 Cl, Pb1 shares a face with 1 Ag, edges with 3 Tl, and corners with 3 Ag and 6 Pb (Pb–Cl–Pb 125 to 146°). Through its 6 Cl, Pb2 shares a face with 1 Tl, edges with 3 Ag, and corners with 3 Tl and 6 Pb (Pb–Cl–Pb 125 to 146°).", "No moments survive from a start with parallel spins.", "The band gap is indirect, from Γ to a point near k = (0.3, −0.18, 0.64). The least direct gap lies at a point near k = (0.34, −0.22, 0.74). Here k is in the reciprocal axes of the conventional cell."], "on_the_method": {"known_error": "On compounds with a large volume per atom in our tests, it missed measured formation enthalpies by 0.06 eV per atom and volumes by 1.7% on average. Its competing phases and elements may have used any of our builds. Put on one zero, their energies agreed within 0.13 meV per atom in nine of ten, but about one magnetic run in fifty ended in another state."}}, "run_times": {"relaxation_and_ground_state": ["The learned potential PET-MAD, first guess at the structure, which DFT may not use (10 atoms): 18 s on 4 vCPUs (AMD EPYC).", "r²SCAN+rVV10 single point, 2 runs (10 atoms, 3×3×3 k-mesh): 10 s and 13 s (spin-polarised) on 4 vCPUs (Intel Xeon).", "r²SCAN+rVV10 relaxation (10 atoms, 3×3×3 k-mesh, 9 steps): 35 s on 4 vCPUs (Intel Xeon).", "r²SCAN+rVV10 relaxation (10 atoms, 5×5×5 k-mesh, 2 steps): 5 s on 16 vCPUs (AMD EPYC).", "r²SCAN+rVV10 single point with band energies, 3 runs (10 atoms, 3×3×3 k-mesh): from 17 s (bands at 15 k-points) to 23 s (bands at 30 k-points) on 4 vCPUs (Intel Xeon), summing to 60 s.", "r²SCAN+rVV10 single point with band energies (10 atoms, 3×3×3 k-mesh, bands at 48 k-points): 9 s on 16 vCPUs (Intel Xeon).", "r²SCAN+rVV10+SOC single point with band energies, 2 runs (10 atoms, 3×3×3 k-mesh): 14 s (bands at 12 k-points) and 18 s (with a search for the band edges over many further k-points) on 16 vCPUs (Intel Xeon).", "Together these used 21 vCPU-minutes."]}}